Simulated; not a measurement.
{"material": "amorphous SiO₂/largely crystalline HfO₂ with an oxide layer of 50% Dy and 50% Hg", "family": "dipole layers between amorphous silica and largely crystalline hafnia", "design": {"dopant": "Hg", "codopant": "Dy", "share": 50}, "added_cations_1e14_per_cm2": {"Dy": 3.63, "Hg": 3.63}, "method": "Learned potentials made this structure. NEP89 quenched the two films, and PET-MAD relaxed them, and then, with every mass set to 25 u, melted the middle of the stack at 5000 K, held it at 3200 K for 4.5 ps, cooled it to 1400 K in 9 ps and then to 100 K, and relaxed it. r²SCAN in our DFT code at 500 eV (PAW, Γ point, dipole correction) then relaxed it for up to 12 steps, towards 0.12 eV/Å. Atoms tagged 0 stayed where the potentials put them, and those tagged 2 moved as one body. The undoped stacks' and crystalline oxides' values were calculated beforehand in our DFT code, with the same PAW files. A threshold shift is the vacuum step of a blank, which is the same stack with a layer of HfO₂, less this stack's. The learned potential is poor for open 4f shells, so it melted Y in place of Dy, and only the DFT relaxation tells the two apart. There Dy is trivalent, with its 4f electrons held in the core, so their levels are left out of the gap.", "check_against_measurements": "This method missed its check: for six elements, differences between mean shifts were 0.32 V off, where 0.25 was allowed and predicting no change gives 0.44. That supports a large change's direction, and not its size. The other quantities are unchecked. Measured with Dy alone, in other stacks: about −0.25 V from a 1 nm cap, of which an unknown share reached the interface (Van Elshocht et al., Journal of Vacuum Science and Technology B 27, 209, 2009). No measured shift was compared for Hg.", "limits": "There is no silicon channel, gate metal or fixed charge, and the layer was put at the interface by hand. The potentials have no explicit long-range electrostatics. PET-MAD's energies favour large dipoles more than r²SCAN's do, so it probably exaggerates differences between layers. The slab's free faces can set its gap. The melt's height is fixed by an assumed volume for each oxide, which the added thickness mostly repeats.", "note": "This is one small glass. Its step scatters from glass to glass by 0.6 to 1.2 V, depending on the layer, so only the mean of many is a prediction. A state's shares are as our DFT code divides it among the atoms, and another division would give other shares.", "caution": "Some of these results are doubtful; see the notes after them.", "zero_of_the_shifts": "The blank only adds HfO₂ to HfO₂, which should shift nothing, yet its vacuum step lies 0.26 ± 0.05 V from that of the stack with no layer, for an unknown cause. So the zero of these shifts is unsure by about that much, and those from the blank were mostly more negative than the measured ones.", "r2SCAN": {"vacuum_step_hafnia_less_silica_eV": -1.141, "slab_gap_eV": 0.586, "highest_filled_state_shares": {"O": 0.94, "Si": 0.0, "Hf": 0.06, "Dy": 0.0, "Hg": 0.0}, "lowest_empty_state_shares": {"O": 0.33, "Si": 0.01, "Hf": 0.01, "Dy": 0.0, "Hg": 0.64}, "threshold_shift_V": -0.754, "largest_force_left_eV_per_angstrom": 0.247, "dopants": {"Dy": {"effective_coordination_number": 5.23, "oxygen_bond_angstrom": 2.245, "share_of_its_oxygens_on_Si": 0.53, "share_of_its_oxygens_on_Hf": 0.59}, "Hg": {"effective_coordination_number": 2.03, "oxygen_bond_angstrom": 2.152, "share_of_its_oxygens_on_Si": 1.0, "share_of_its_oxygens_on_Hf": 0.22}}, "Si_O_Si_bridges": 39, "oxygens_on_one_Si": 18, "O_O_bonds": 1}, "structure_from_the_learned_potentials": {"cell_angstrom": [10.5, 10.5, 29.0], "elements": "O O O O Si Si O Si Si Si Si O O Si O O O O Si O O O Si O O O Si Si O Si Si Si Si O O O O Si O O O Si O Si O O O O Si O O O O O O Si Si O Si O O O O O Si O O O O Si O O Hf O O O O O O O O O O O O O O Hf O Hf O Hf O O Hf O O O O O Hf Hf O Hf O O O O O Hf O Hf Hf Hf O Hf O Hf O Hf O O O O O O Hf Hf Hf O Hf O O O Hf Hf Hf O O O O Hf Hf O O O O O Dy Dy Dy O O O Hg Hg O Dy O Hg Hg O", "tags": "111001101011111101001001001001000101011101111011100000110100111010100101112111121122211222112212121121212222222112221212121211122212112121121112111111111111111111", "positions_angstrom": [[1.491, 4.104, 10.98], [5.537, 7.953, 15.675], [9.64, 0.911, 15.219], [1.158, 9.436, 7.26], [10.282, 9.322, 8.066], [7.938, 6.802, 11.859], [2.264, 0.138, 13.315], [3.871, 9.848, 6.574], [0.998, 3.017, 12.099], [7.702, 5.45, 6.526], [3.994, 0.126, 9.503], [4.46, 6.733, 11.21], [1.015, 6.756, 10.228], [6.36, 6.927, 16.586], [2.956, 8.693, 15.768], [10.076, 3.512, 12.693], [6.388, 6.367, 6.327], [0.941, 9.087, 11.805], [8.786, 3.986, 8.919], [4.925, 8.612, 6.404], [10.226, 4.675, 9.158], [4.45, 1.598, 8.896], [5.206, 7.167, 7.088], [3.594, 2.393, 15.776], [5.641, 7.363, 8.652], [8.546, 9.056, 5.486], [3.846, 6.711, 12.796], [4.771, 2.083, 7.383], [7.656, 3.997, 5.792], [1.106, 5.17, 9.808], [1.164, 9.407, 5.648], [3.706, 4.853, 7.983], [9.131, 0.048, 5.89], [4.838, 4.994, 9.216], [3.899, 6.18, 7.047], [8.159, 3.459, 10.273], [9.299, 10.493, 7.519], [9.329, 4.605, 13.651], [4.289, 8.198, 13.45], [2.249, 6.722, 12.862], [9.624, 7.906, 7.606], [8.513, 0.676, 16.288], [9.278, 7.513, 11.259], [8.931, 8.185, 16.408], [5.367, 10.147, 10.151], [0.422, 7.996, 5.24], [2.792, 0.131, 10.586], [6.938, 6.258, 10.649], [5.46, 6.347, 9.958], [3.931, 3.467, 7.151], [6.352, 2.299, 7.25], [4.395, 0.877, 6.34], [0.125, 0.099, 5.183], [2.744, 9.601, 5.39], [7.19, 1.643, 16.211], [1.715, 0.061, 11.83], [9.46, 7.758, 5.97], [7.979, 9.586, 16.368], [7.792, 2.586, 6.597], [8.871, 6.288, 5.75], [8.395, 5.519, 12.714], [8.551, 3.812, 14.813], [7.175, 7.874, 12.788], [8.246, 1.367, 5.607], [4.386, 8.822, 14.972], [8.867, 2.793, 7.808], [0.807, 1.458, 11.587], [2.251, 5.004, 8.682], [7.91, 5.144, 8.132], [0.204, 8.079, 10.762], [3.472, 9.816, 8.162], [10.438, 9.225, 9.628], [9.866, 4.26, 16.319], [0.793, 2.983, 16.349], [1.572, 9.461, 23.814], [3.658, 7.53, 18.152], [6.273, 0.539, 18.271], [8.585, 3.848, 17.921], [5.793, 5.61, 19.698], [6.815, 5.963, 23.817], [1.135, 7.882, 18.346], [3.848, 0.542, 17.919], [1.887, 7.711, 21.998], [9.63, 9.466, 23.765], [9.626, 5.97, 23.772], [5.442, 3.067, 17.68], [3.32, 9.538, 20.011], [5.667, 0.713, 23.386], [4.417, 4.22, 21.804], [8.259, 5.966, 22.295], [8.837, 0.847, 17.971], [4.894, 7.374, 19.702], [4.417, 0.713, 21.799], [7.143, 4.215, 22.001], [7.211, 2.439, 18.433], [7.142, 0.714, 22.001], [3.316, 5.94, 20.165], [4.373, 5.973, 23.762], [8.67, 6.056, 20.14], [2.304, 5.928, 16.292], [5.671, 4.215, 23.389], [4.742, 0.564, 19.784], [7.141, 7.715, 22.004], [4.616, 4.029, 19.606], [1.89, 0.713, 21.997], [9.669, 0.715, 21.811], [9.629, 2.464, 23.766], [6.816, 9.465, 23.817], [1.888, 4.217, 21.992], [3.005, 9.462, 22.281], [4.374, 9.466, 23.754], [9.927, 0.888, 19.771], [2.507, 9.306, 17.856], [0.424, 0.713, 23.392], [9.668, 4.217, 21.812], [5.667, 7.714, 23.39], [8.556, 9.581, 20.182], [0.425, 4.214, 23.393], [4.369, 5.458, 13.705], [0.422, 7.712, 23.396], [9.054, 8.164, 18.064], [1.571, 5.96, 23.815], [0.459, 2.606, 19.434], [1.572, 2.467, 23.808], [6.379, 7.673, 18.078], [3.317, 2.287, 20.088], [5.095, 1.294, 16.442], [3.008, 5.964, 22.284], [8.257, 9.465, 22.293], [4.374, 2.465, 23.753], [9.788, 4.414, 19.603], [6.816, 2.464, 23.813], [5.906, 2.436, 20.033], [1.619, 0.339, 16.838], [8.259, 2.464, 22.292], [10.125, 7.591, 19.741], [3.006, 2.466, 22.279], [8.515, 2.46, 20.16], [0.15, 5.288, 17.874], [9.67, 7.712, 21.811], [5.737, 5.493, 16.605], [2.106, 6.052, 18.388], [7.348, 9.364, 18.625], [4.416, 7.713, 21.801], [1.013, 10.334, 19.024], [10.395, 5.437, 14.599], [2.098, 3.007, 13.298], [10.242, 8.297, 15.58], [3.974, 4.627, 15.849], [1.399, 7.18, 14.784], [2.14, 2.216, 18.03], [3.142, 4.247, 18.147], [4.894, 10.361, 15.082], [7.935, 6.942, 16.085], [7.855, 1.14, 12.945], [6.16, 9.176, 11.667], [5.876, 9.254, 20.008], [1.38, 1.277, 14.943], [0.577, 9.605, 20.24], [6.39, 3.139, 11.284], [4.122, 3.183, 12.529], [0.725, 5.922, 20.078]]}, "structure_after_r2SCAN": {"cell_angstrom": [10.5, 10.5, 29.0], "elements": "O O O O Si Si O Si Si Si Si O O Si O O O O Si O O O Si O O O Si Si O Si Si Si Si O O O O Si O O O Si O Si O O O O Si O O O O O O Si Si O Si O O O O O Si O O O O Si O O Hf O O O O O O O O O O O O O O Hf O Hf O Hf O O Hf O O O O O Hf Hf O Hf O O O O O Hf O Hf Hf Hf O Hf O Hf O Hf O O O O O O Hf Hf Hf O Hf O O O Hf Hf Hf O O O O Hf Hf O O O O O Dy Dy Dy O O O Hg Hg O Dy O Hg Hg O", "tags": "111001101011111101001001001001000101011101111011100000110100111010100101112111121122211222112212121121212222222112221212121211122212112121121112111111111111111111", "positions_angstrom": [[1.516, 3.998, 10.898], [5.817, 7.875, 15.468], [9.795, 0.907, 14.85], [1.158, 9.436, 7.26], [10.282, 9.322, 8.066], [7.974, 6.787, 11.731], [2.478, 0.026, 13.203], [3.871, 9.848, 6.574], [1.074, 2.92, 12.018], [7.702, 5.45, 6.526], [3.99, 0.132, 9.479], [4.534, 6.669, 11.114], [1.001, 6.705, 10.26], [6.656, 6.831, 16.349], [3.233, 8.668, 15.683], [10.153, 3.444, 12.64], [6.388, 6.367, 6.327], [0.993, 8.991, 11.823], [8.786, 3.986, 8.919], [4.925, 8.612, 6.404], [10.217, 4.67, 9.171], [4.45, 1.598, 8.896], [5.206, 7.167, 7.088], [3.833, 2.268, 15.447], [5.641, 7.363, 8.652], [8.546, 9.056, 5.486], [3.966, 6.492, 12.668], [4.771, 2.083, 7.383], [7.656, 3.997, 5.792], [1.109, 5.137, 9.8], [1.164, 9.407, 5.648], [3.706, 4.853, 7.983], [9.131, 0.048, 5.89], [4.889, 4.932, 9.168], [3.899, 6.18, 7.047], [8.192, 3.415, 10.281], [9.299, 10.493, 7.519], [9.525, 4.696, 13.51], [4.289, 7.974, 13.397], [2.378, 6.394, 12.728], [9.624, 7.906, 7.606], [8.774, 0.546, 16.031], [9.234, 7.601, 11.129], [9.228, 8.078, 16.175], [5.347, 10.245, 10.23], [0.422, 7.996, 5.24], [2.744, 0.111, 10.499], [6.998, 6.148, 10.57], [5.525, 6.277, 9.882], [3.931, 3.467, 7.151], [6.352, 2.299, 7.25], [4.395, 0.877, 6.34], [0.125, 0.099, 5.183], [2.744, 9.601, 5.39], [7.422, 1.462, 15.78], [1.77, -0.036, 11.79], [9.46, 7.758, 5.97], [8.272, 9.475, 16.104], [7.792, 2.586, 6.597], [8.871, 6.288, 5.75], [8.585, 5.543, 12.554], [8.677, 3.9, 14.659], [7.137, 7.77, 12.694], [8.246, 1.367, 5.607], [4.62, 8.721, 14.824], [8.867, 2.793, 7.808], [0.808, 1.343, 11.635], [2.251, 5.004, 8.682], [7.91, 5.144, 8.132], [0.223, 8.065, 10.723], [3.472, 9.816, 8.162], [10.528, 9.244, 9.621], [10.189, 4.261, 16.172], [1.036, 2.924, 16.165], [1.882, 9.373, 23.572], [3.962, 7.46, 17.972], [6.596, 0.472, 17.98], [8.894, 3.751, 17.677], [6.128, 5.489, 19.413], [7.124, 5.875, 23.575], [1.427, 7.78, 18.101], [4.134, 0.484, 17.687], [2.196, 7.623, 21.755], [9.939, 9.378, 23.522], [9.936, 5.882, 23.53], [5.735, 2.945, 17.324], [3.603, 9.501, 19.765], [5.977, 0.625, 23.144], [4.726, 4.132, 21.562], [8.568, 5.879, 22.053], [9.131, 0.817, 17.64], [5.235, 7.253, 19.48], [4.726, 0.626, 21.557], [7.452, 4.127, 21.759], [7.484, 2.382, 18.202], [7.451, 0.627, 21.759], [3.654, 5.826, 19.92], [4.682, 5.885, 23.52], [8.98, 5.965, 19.884], [2.612, 5.855, 16.074], [5.98, 4.127, 23.147], [5.049, 0.488, 19.552], [7.45, 7.627, 21.762], [4.885, 3.972, 19.409], [2.199, 0.625, 21.755], [9.978, 0.627, 21.569], [9.938, 2.377, 23.524], [7.125, 9.377, 23.575], [2.197, 4.129, 21.75], [3.314, 9.375, 22.039], [4.683, 9.378, 23.512], [10.184, 0.774, 19.552], [2.786, 9.241, 17.737], [0.734, 0.625, 23.15], [9.978, 4.129, 21.57], [5.976, 7.626, 23.148], [8.823, 9.552, 19.91], [0.734, 4.126, 23.151], [4.619, 5.249, 13.504], [0.732, 7.624, 23.153], [9.352, 8.084, 17.818], [1.88, 5.872, 23.573], [0.732, 2.507, 19.219], [1.881, 2.379, 23.566], [6.689, 7.561, 17.838], [3.619, 2.201, 19.844], [5.311, 1.188, 16.193], [3.317, 5.877, 22.042], [8.566, 9.377, 22.051], [4.684, 2.378, 23.511], [10.092, 4.323, 19.412], [7.125, 2.376, 23.571], [6.19, 2.377, 19.758], [1.858, 0.288, 16.68], [8.568, 2.376, 22.05], [10.432, 7.475, 19.512], [3.316, 2.378, 22.037], [8.788, 2.354, 19.902], [0.433, 5.272, 17.667], [9.979, 7.624, 21.569], [6.046, 5.394, 16.334], [2.433, 5.988, 18.178], [7.628, 9.271, 18.375], [4.726, 7.625, 21.559], [1.246, 10.215, 18.822], [10.615, 5.44, 14.441], [2.188, 2.933, 13.199], [10.51, 8.235, 15.31], [4.262, 4.495, 15.702], [1.751, 7.183, 14.626], [2.402, 2.137, 17.881], [3.431, 4.15, 17.904], [5.162, 10.251, 14.79], [8.228, 6.847, 15.823], [8.036, 2.043, 13.574], [6.117, 9.033, 11.552], [6.162, 9.176, 19.735], [1.644, 1.21, 14.805], [0.845, 9.462, 20.045], [6.493, 2.996, 11.316], [4.27, 2.91, 12.693], [1.051, 5.817, 19.857]]}, "notes_on_the_results": {"known_limit": "Where our DFT code holds a lanthanide's 4f shell in the core, it uses pslibrary's PAW files with an added f projector. That projector was set by agreement with VASP, so a repeat in VASP isn't wholly independent. "}, "run_times": ["melt and quench of 2 cells with the learned potential PET-MAD, 64 runs (162 atoms): 2,277 to 5,205 s each on 4 vCPUs (AMD EPYC, Intel Xeon).", "r²SCAN relaxation in our DFT code, 122 runs (162 atoms): 187 to 1,549 s each on 16 vCPUs (AMD EPYC, Intel Xeon).", "HSE06 single point in our DFT code, 3 runs (162 atoms): 560 to 1,473 s each on 16 vCPUs (AMD EPYC, Intel Xeon)."]}